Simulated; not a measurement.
{"formula": "Gd6TcO12", "space_group": "R-3", "property": "electric field gradients and quadrupole couplings", "method": {"name": "r²SCAN", "program": "dft", "known_error": "In our tests on 74 crystals, none a known magnet or with a U, 83 quadrupole couplings lay typically 10% from the measured ones, but small ones can be far off, and in four salts with nearly degenerate d orbitals Fe's Mössbauer splittings were mostly 1.6 to 3 times too large."}, "notes": ["The gradients are for atoms at rest. Vzz is the tensor's principal value of largest size. A coupling is the size of eQVzz/h, for the isotope's tabulated quadrupole moment Q (Stone, IAEA, INDC(NDS)-0833, 2021). A site's number counts its element's sites in the structure's order.", "Spin–orbit coupling is left out, which can move the gradients at and beside Gd. In our tests it moved some heavy elements' by next to nothing, and Bi's in Bi₂Se₃ by over half.", "The gradient at Gd is less sure than the known error says: in our tests on three metals, Gd's was 0.4 to 1.6 times the measured one.", "The gradients are those of the magnetic state, whose order, uneven filling of the orbitals or slight distortion can give a site a gradient or an asymmetry that the structure's symmetry forbids. Where it makes a site's atoms differ, the largest is given. An NQR line leaves out the hyperfine field of that order, which would split it.", "The remaining notes are on the crystal's structure and ground state.", "r²SCAN can choose the wrong magnetic order, or give one to a crystal that really has none."], "caution": "Some of these results are doubtful; see the notes after them.", "values": {"sites": {"Gd": {"Vzz_1e21_V_per_m2": -25.4, "asymmetry": 0.41, "isotope": "155Gd", "quadrupole_coupling_size_MHz": 781, "highest_NQR_line_MHz": 401}, "Tc": {"Vzz_1e21_V_per_m2": -12.0, "asymmetry": 0.0, "isotope": "99Tc", "quadrupole_coupling_size_MHz": 37.6, "highest_NQR_line_MHz": 6.26}, "O1": {"Vzz_1e21_V_per_m2": 2.34, "asymmetry": 0.9, "Vzz_axis": "at 85° to its shortest bond (to Gd)", "isotope": "17O", "quadrupole_coupling_size_MHz": 1.45, "highest_NQR_line_MHz": 0.389}, "O2": {"Vzz_1e21_V_per_m2": -2.75, "asymmetry": 0.92, "isotope": "17O", "quadrupole_coupling_size_MHz": 1.7, "highest_NQR_line_MHz": 0.455}}}, "structure": {"cell": {"a": 9.878, "c": 9.459}, "sites": [["Gd", "18f", 0.0448, 0.2561, 0.6455], ["Tc", "3a", 0, 0, 0], ["O", "18f", 0.0346, 0.2247, 0.4018], ["O", "18f", 0.04, 0.1823, 0.8908]], "relaxed_in": "r²SCAN", "starting_structure": "a guess, made by putting other elements into another crystal's structure, and relaxing or resizing it with learned potentials"}, "ground_state": {"method": "r²SCAN", "program": "dft", "energy_above_hull_meV_per_atom": 7, "magnetic_order": "ferrimagnetic", "kind_of_order_is_decided_in_this_method": false}, "notes_on_the_results": {"notes": ["By Löwdin's projections, O1's p orbital along the axis of Vzz holds 1.64 electrons, and the two across it 1.66 each on average; O2's p orbital along the axis of Vzz holds 1.69 electrons, and the two across it 1.62 each on average. These counts move charge from anions to cations, so they compare only between sites with like neighbours, and to about 0.03 electron. In our tests an imbalance of under 0.2 electron followed the gradient poorly.", "Where the asymmetry is near 1, Vzz's sign and axis say little.", "The remaining notes are on the crystal's structure and ground state.", "The magnetic order is undecided, since the lowest states are too close to rank with confidence.", "Without a U, the gap in r²SCAN of a compound with moments on an open d shell can be several times too narrow."]}, "run_times": {"this_property": ["r²SCAN single point with electric field gradients (19 atoms, 160 k-points, spin-polarised): 38 s on 16 vCPUs (AMD EPYC).", "r²SCAN single point (19 atoms, 160 k-points, spin-polarised): 38 s on 16 vCPUs (AMD EPYC).", "Together these used 20 vCPU-minutes."]}}